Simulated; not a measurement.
{"series": "XPS lines: the dangling bond left at site 114 in a stack of HfO₂/SiO₂ on Si(001), and in stacks of the same bonding, by the channel's share of Ge", "what_changes": "the channel's share of Ge. The atom with the hole differs too, as each member says", "about": "These values are gathered from the members' own records, and the series may have further members that aren't given here. A pair of members is compared in the methods that have both. The methods disagree on it if two put it in opposite orders, each by more than any stated margin, and it's otherwise too close to tell if one is within that margin. Signs are counted likewise. A percentage is null where the mean size is within the margin. Agreement between methods doesn't show that they're right.", "quantities": [{"quantity": "the change that the defect makes in an atom's O 1s binding energy, in eV, with the defect in charge −1", "methods_and_checks": [{"for": ["0%: a dangling bond on Si, backed by two Si and one O (built at H114), 0.1 Å into the Si from interface 4: O110, 1.7 Å from the defect's centre, with bonds to two Si"], "about": "XPS binding energies by ΔSCF in VASP 6.6.1, with plane waves to 420 eV and PAW potentials, in the screened hybrid HSE06, the meta-GGA r²SCAN and the GGA PBEsol, each self-consistent. A binding energy is the total energy with one core electron taken from one atom, less the ground state's, with the atoms held. The valence electrons relax about the hole. The hole is spherical and has no spin, and the other core electrons are frozen, so there are no multiplets, spin–orbit splittings, satellites or widths. The structures were relaxed beforehand in our DFT code's HSE06. The runs have the one k-point (¼, ¼, ¼). The electron leaves the cell, and the hole's periodic images are removed by this study's own solution of Komsa and Pasquarello's model, with the layers' calculated optical permittivities. That leaves a lone hole at its nearest interface, with the thick layer on each side going on for ever, and with any layer of under 8.5 Å between them as it is. No layer has free carriers. The defect has the lowest form that a search found near its site, from starts that were built by rule or proposed by learned potentials. It's named as it was built, and its bonds show what it became. Only a few of the added and near atoms have a hole. Most near ones were picked for a bond to an added atom or for the largest change of their potential in our DFT code, so they aren't typical. Each charge has the spin that a search for lower electronic states found in our DFT code, and keeps it with the hole. Of the charges that stayed at the defect, those given are up to three that HSE06 has lowest as the Fermi level crosses the gap of Si, with the one at its top, and the neutral one of a bare O vacancy. None under −4 was tried, and those over +4 only for some impurities and added protons. The defect's own images are removed by that model too, with static permittivities, and its cell is lined up with the clean stack at the far atoms. Each binding energy is calculated as a difference from the same line in a gas, and put on an absolute scale by the measured O 1s at 539.9 eV in H₂O (as given in Huang, J. Chem. Theory Comput., 20, 7990, 2024). A shift uses no measured value. The valence edge of Si is its bulk's, at the layer's middle in the clean stack, in each functional's own bands, and a crystal's includes spin–orbit coupling. Its distance from this cell's last filled level is our DFT code's, with r²SCAN's for PBEsol. A measurement from the Fermi level is higher by that level's height over the edge. Against measurements, this study's HSE06 values (r²SCAN's at metals) were off on average by 0.32 eV (28.4%) in 55 shifts of atoms at interfaces or defects (with the right sign in 50 of the 51 of 0.3 eV or more), 0.33 eV (12.1%) in 16 shifts between layers (with the right sign in 16 of the 16 of 0.3 eV or more) and 0.42 eV (42% of a typical shift of 1 eV) in 38 lines counted from another element's or from a metal's Fermi level. Our marks are 25% with nine right signs in ten for each of the first two groups, and 0.5 eV for the third. By those, the first misses. Without GeO₂'s values, whose miss led us to change Ge's PAW file, the first group was 0.29 eV (26.6%) off, and the first misses. 49 more measured values have no calculated one. A measured peak's assignment to a bonding is itself often inferred, and some were measured on another shell, as Ga's and Ge's 3d. Of the shifts in the first two groups, O's 12 were 0.50 eV (32.1%) off. As a test of the frozen core, HSE06's shifts between gas molecules were set against all-electron ΔSCF in PySCF: O 1s was, on average over 15 shifts, 0.02 eV (1%) off. Each value is one atom's, in one small model, and atoms of one bonding differ by a few tenths of an eV in a glass. The core is frozen but for the hole."}, {"for": ["25%: a dangling bond on Si, backed by two Ge and one O (built at H114), at interface 4: O110, 1.7 Å from the defect's centre, with bonds to two Si"], "about": "XPS binding energies by ΔSCF in VASP 6.6.1, with plane waves to 420 eV and PAW potentials, in the screened hybrid HSE06, the meta-GGA r²SCAN and the GGA PBEsol, each self-consistent. A binding energy is the total energy with one core electron taken from one atom, less the ground state's, with the atoms held. The valence electrons relax about the hole. The hole is spherical and has no spin, and the other core electrons are frozen, so there are no multiplets, spin–orbit splittings, satellites or widths. The structures were relaxed beforehand in our DFT code's HSE06. The runs have the one k-point (¼, ¼, ¼). The electron leaves the cell, and the hole's periodic images are removed by this study's own solution of Komsa and Pasquarello's model, with the layers' calculated optical permittivities. That leaves a lone hole at its nearest interface, with the thick layer on each side going on for ever, and with any layer of under 8.5 Å between them as it is. No layer has free carriers. The defect has the lowest form that a search found near its site, from starts that were built by rule or proposed by learned potentials. It's named as it was built, and its bonds show what it became. Only a few of the added and near atoms have a hole. Most near ones were picked for a bond to an added atom or for the largest change of their potential in our DFT code, so they aren't typical. Each charge has the spin that a search for lower electronic states found in our DFT code, and keeps it with the hole. Of the charges that stayed at the defect, those given are up to three that HSE06 has lowest as the Fermi level crosses the gap of Si₀.₇₅Ge₀.₂₅, with the one at its top, and the neutral one of a bare O vacancy. None under −4 was tried, and those over +4 only for some impurities and added protons. The defect's own images are removed by that model too, with static permittivities, and its cell is lined up with the clean stack at the far atoms. Each binding energy is calculated as a difference from the same line in a gas, and put on an absolute scale by the measured O 1s at 539.9 eV in H₂O (as given in Huang, J. Chem. Theory Comput., 20, 7990, 2024). A shift uses no measured value. The valence edge of Si₀.₇₅Ge₀.₂₅ is its bulk's, at the layer's middle in the clean stack, in each functional's own bands, and a crystal's includes spin–orbit coupling. Its distance from this cell's last filled level is our DFT code's, with r²SCAN's for PBEsol. A measurement from the Fermi level is higher by that level's height over the edge. Against measurements, this study's HSE06 values (r²SCAN's at metals) were off on average by 0.32 eV (28.4%) in 55 shifts of atoms at interfaces or defects (with the right sign in 50 of the 51 of 0.3 eV or more), 0.33 eV (12.1%) in 16 shifts between layers (with the right sign in 16 of the 16 of 0.3 eV or more) and 0.42 eV (42% of a typical shift of 1 eV) in 38 lines counted from another element's or from a metal's Fermi level. Our marks are 25% with nine right signs in ten for each of the first two groups, and 0.5 eV for the third. By those, the first misses. Without GeO₂'s values, whose miss led us to change Ge's PAW file, the first group was 0.29 eV (26.6%) off, and the first misses. 49 more measured values have no calculated one. A measured peak's assignment to a bonding is itself often inferred, and some were measured on another shell, as Ga's and Ge's 3d. Of the shifts in the first two groups, O's 12 were 0.50 eV (32.1%) off. As a test of the frozen core, HSE06's shifts between gas molecules were set against all-electron ΔSCF in PySCF: O 1s was, on average over 15 shifts, 0.02 eV (1%) off. Each value is one atom's, in one small model, and atoms of one bonding differ by a few tenths of an eV in a glass. The core is frozen but for the hole."}, {"for": ["50%: a dangling bond on Si, backed by one Ge, one O and one Si (built at H114), at interface 4: O110, 1.7 Å from the defect's centre, with bonds to two Si"], "about": "XPS binding energies by ΔSCF in VASP 6.6.1, with plane waves to 420 eV and PAW potentials, in the screened hybrid HSE06, the meta-GGA r²SCAN and the GGA PBEsol, each self-consistent. A binding energy is the total energy with one core electron taken from one atom, less the ground state's, with the atoms held. The valence electrons relax about the hole. The hole is spherical and has no spin, and the other core electrons are frozen, so there are no multiplets, spin–orbit splittings, satellites or widths. The structures were relaxed beforehand in our DFT code's HSE06. The runs have the one k-point (¼, ¼, ¼). The electron leaves the cell, and the hole's periodic images are removed by this study's own solution of Komsa and Pasquarello's model, with the layers' calculated optical permittivities. That leaves a lone hole at its nearest interface, with the thick layer on each side going on for ever, and with any layer of under 8.5 Å between them as it is. No layer has free carriers. The defect has the lowest form that a search found near its site, from starts that were built by rule or proposed by learned potentials. It's named as it was built, and its bonds show what it became. Only a few of the added and near atoms have a hole. Most near ones were picked for a bond to an added atom or for the largest change of their potential in our DFT code, so they aren't typical. Each charge has the spin that a search for lower electronic states found in our DFT code, and keeps it with the hole. Of the charges that stayed at the defect, those given are up to three that HSE06 has lowest as the Fermi level crosses the gap of Si₀.₅Ge₀.₅, with the one at its top, and the neutral one of a bare O vacancy. None under −4 was tried, and those over +4 only for some impurities and added protons. The defect's own images are removed by that model too, with static permittivities, and its cell is lined up with the clean stack at the far atoms. Each binding energy is calculated as a difference from the same line in a gas, and put on an absolute scale by the measured O 1s at 539.9 eV in H₂O (as given in Huang, J. Chem. Theory Comput., 20, 7990, 2024). A shift uses no measured value. The valence edge of Si₀.₅Ge₀.₅ is its bulk's, at the layer's middle in the clean stack, in each functional's own bands, and a crystal's includes spin–orbit coupling. Its distance from this cell's last filled level is our DFT code's, with r²SCAN's for PBEsol. A measurement from the Fermi level is higher by that level's height over the edge. Against measurements, this study's HSE06 values (r²SCAN's at metals) were off on average by 0.32 eV (28.4%) in 55 shifts of atoms at interfaces or defects (with the right sign in 50 of the 51 of 0.3 eV or more), 0.33 eV (12.1%) in 16 shifts between layers (with the right sign in 16 of the 16 of 0.3 eV or more) and 0.42 eV (42% of a typical shift of 1 eV) in 38 lines counted from another element's or from a metal's Fermi level. Our marks are 25% with nine right signs in ten for each of the first two groups, and 0.5 eV for the third. By those, the first misses. Without GeO₂'s values, whose miss led us to change Ge's PAW file, the first group was 0.29 eV (26.6%) off, and the first misses. 49 more measured values have no calculated one. A measured peak's assignment to a bonding is itself often inferred, and some were measured on another shell, as Ga's and Ge's 3d. Of the shifts in the first two groups, O's 12 were 0.50 eV (32.1%) off. As a test of the frozen core, HSE06's shifts between gas molecules were set against all-electron ΔSCF in PySCF: O 1s was, on average over 15 shifts, 0.02 eV (1%) off. Each value is one atom's, in one small model, and atoms of one bonding differ by a few tenths of an eV in a glass. The core is frozen but for the hole."}], "members": [{"member": "0%: a dangling bond on Si, backed by two Si and one O (built at H114), 0.1 Å into the Si from interface 4: O110, 1.7 Å from the defect's centre, with bonds to two Si", "HSE06": -1.09, "r²SCAN": -1.04, "PBEsol": -0.91}, {"member": "25%: a dangling bond on Si, backed by two Ge and one O (built at H114), at interface 4: O110, 1.7 Å from the defect's centre, with bonds to two Si", "HSE06": -1.04, "r²SCAN": -0.99, "PBEsol": -0.87}, {"member": "50%: a dangling bond on Si, backed by one Ge, one O and one Si (built at H114), at interface 4: O110, 1.7 Å from the defect's centre, with bonds to two Si", "HSE06": -1.03, "r²SCAN": -0.97, "PBEsol": -0.86}], "agreement": {"margin": 0.1, "all methods": {"on_each_member's_sign": {"agree": 3, "disagree": 0}, "on_each_pair's_order": {"agree": 0, "disagree": 0, "too_close_to_tell": 3}}, "r²SCAN against HSE06": {"on_each_member's_sign": {"agree": 3, "disagree": 0}, "on_each_pair's_order": {"agree": 0, "disagree": 0, "too_close_to_tell": 3}, "mean_difference": 0.0533, "mean_absolute_difference_as_percent_of_the_mean_size": 5.1, "mean_absolute_difference_in_changes_between_members_as_percent_of_their_mean_size": null}, "PBEsol against HSE06": {"on_each_member's_sign": {"agree": 3, "disagree": 0}, "on_each_pair's_order": {"agree": 0, "disagree": 0, "too_close_to_tell": 3}, "mean_difference": 0.173, "mean_absolute_difference_as_percent_of_the_mean_size": 16.5, "mean_absolute_difference_in_changes_between_members_as_percent_of_their_mean_size": null}}}, {"quantity": "the change that the defect makes in an atom's Si 2p binding energy, in eV, with the defect in charge −1", "methods_and_checks": [{"for": ["0%: a dangling bond on Si, backed by two Si and one O (built at H114), 0.1 Å into the Si from interface 4: Si4, 0.0 Å from the defect's centre, with bonds to two Si and one O"], "about": "XPS binding energies by ΔSCF in VASP 6.6.1, with plane waves to 420 eV and PAW potentials, in the screened hybrid HSE06, the meta-GGA r²SCAN and the GGA PBEsol, each self-consistent. A binding energy is the total energy with one core electron taken from one atom, less the ground state's, with the atoms held. The valence electrons relax about the hole. The hole is spherical and has no spin, and the other core electrons are frozen, so there are no multiplets, spin–orbit splittings, satellites or widths. The structures were relaxed beforehand in our DFT code's HSE06. The runs have the one k-point (¼, ¼, ¼). The electron leaves the cell, and the hole's periodic images are removed by this study's own solution of Komsa and Pasquarello's model, with the layers' calculated optical permittivities. That leaves a lone hole at its nearest interface, with the thick layer on each side going on for ever, and with any layer of under 8.5 Å between them as it is. No layer has free carriers. The defect has the lowest form that a search found near its site, from starts that were built by rule or proposed by learned potentials. It's named as it was built, and its bonds show what it became. Only a few of the added and near atoms have a hole. Most near ones were picked for a bond to an added atom or for the largest change of their potential in our DFT code, so they aren't typical. Each charge has the spin that a search for lower electronic states found in our DFT code, and keeps it with the hole. Of the charges that stayed at the defect, those given are up to three that HSE06 has lowest as the Fermi level crosses the gap of Si, with the one at its top, and the neutral one of a bare O vacancy. None under −4 was tried, and those over +4 only for some impurities and added protons. The defect's own images are removed by that model too, with static permittivities, and its cell is lined up with the clean stack at the far atoms. Each binding energy is calculated as a difference from the same line in a gas, and put on an absolute scale by the measured Si 2p at 107.3 eV in SiH₄ (as given in Ozaki, arXiv:1607.05544, 2016). A shift uses no measured value. The valence edge of Si is its bulk's, at the layer's middle in the clean stack, in each functional's own bands, and a crystal's includes spin–orbit coupling. Its distance from this cell's last filled level is our DFT code's, with r²SCAN's for PBEsol. A measurement from the Fermi level is higher by that level's height over the edge. Against measurements, this study's HSE06 values (r²SCAN's at metals) were off on average by 0.32 eV (28.4%) in 55 shifts of atoms at interfaces or defects (with the right sign in 50 of the 51 of 0.3 eV or more), 0.33 eV (12.1%) in 16 shifts between layers (with the right sign in 16 of the 16 of 0.3 eV or more) and 0.42 eV (42% of a typical shift of 1 eV) in 38 lines counted from another element's or from a metal's Fermi level. Our marks are 25% with nine right signs in ten for each of the first two groups, and 0.5 eV for the third. By those, the first misses. Without GeO₂'s values, whose miss led us to change Ge's PAW file, the first group was 0.29 eV (26.6%) off, and the first misses. 49 more measured values have no calculated one. A measured peak's assignment to a bonding is itself often inferred, and some were measured on another shell, as Ga's and Ge's 3d. Of the shifts in the first two groups, Si's 36 were 0.20 eV (10.8%) off. As a test of the frozen core, HSE06's shifts between gas molecules were set against all-electron ΔSCF in PySCF: Si 2p was, on average over 5 shifts, 0.26 eV (12%) too large. Each value is one atom's, in one small model, and atoms of one bonding differ by a few tenths of an eV in a glass. The core is frozen but for the hole."}, {"for": ["25%: a dangling bond on Si, backed by two Ge and one O (built at H114), at interface 4: Si4, 0.0 Å from the defect's centre, with bonds to two Ge and one O"], "about": "XPS binding energies by ΔSCF in VASP 6.6.1, with plane waves to 420 eV and PAW potentials, in the screened hybrid HSE06, the meta-GGA r²SCAN and the GGA PBEsol, each self-consistent. A binding energy is the total energy with one core electron taken from one atom, less the ground state's, with the atoms held. The valence electrons relax about the hole. The hole is spherical and has no spin, and the other core electrons are frozen, so there are no multiplets, spin–orbit splittings, satellites or widths. The structures were relaxed beforehand in our DFT code's HSE06. The runs have the one k-point (¼, ¼, ¼). The electron leaves the cell, and the hole's periodic images are removed by this study's own solution of Komsa and Pasquarello's model, with the layers' calculated optical permittivities. That leaves a lone hole at its nearest interface, with the thick layer on each side going on for ever, and with any layer of under 8.5 Å between them as it is. No layer has free carriers. The defect has the lowest form that a search found near its site, from starts that were built by rule or proposed by learned potentials. It's named as it was built, and its bonds show what it became. Only a few of the added and near atoms have a hole. Most near ones were picked for a bond to an added atom or for the largest change of their potential in our DFT code, so they aren't typical. Each charge has the spin that a search for lower electronic states found in our DFT code, and keeps it with the hole. Of the charges that stayed at the defect, those given are up to three that HSE06 has lowest as the Fermi level crosses the gap of Si₀.₇₅Ge₀.₂₅, with the one at its top, and the neutral one of a bare O vacancy. None under −4 was tried, and those over +4 only for some impurities and added protons. The defect's own images are removed by that model too, with static permittivities, and its cell is lined up with the clean stack at the far atoms. Each binding energy is calculated as a difference from the same line in a gas, and put on an absolute scale by the measured Si 2p at 107.3 eV in SiH₄ (as given in Ozaki, arXiv:1607.05544, 2016). A shift uses no measured value. The valence edge of Si₀.₇₅Ge₀.₂₅ is its bulk's, at the layer's middle in the clean stack, in each functional's own bands, and a crystal's includes spin–orbit coupling. Its distance from this cell's last filled level is our DFT code's, with r²SCAN's for PBEsol. A measurement from the Fermi level is higher by that level's height over the edge. Against measurements, this study's HSE06 values (r²SCAN's at metals) were off on average by 0.32 eV (28.4%) in 55 shifts of atoms at interfaces or defects (with the right sign in 50 of the 51 of 0.3 eV or more), 0.33 eV (12.1%) in 16 shifts between layers (with the right sign in 16 of the 16 of 0.3 eV or more) and 0.42 eV (42% of a typical shift of 1 eV) in 38 lines counted from another element's or from a metal's Fermi level. Our marks are 25% with nine right signs in ten for each of the first two groups, and 0.5 eV for the third. By those, the first misses. Without GeO₂'s values, whose miss led us to change Ge's PAW file, the first group was 0.29 eV (26.6%) off, and the first misses. 49 more measured values have no calculated one. A measured peak's assignment to a bonding is itself often inferred, and some were measured on another shell, as Ga's and Ge's 3d. Of the shifts in the first two groups, Si's 36 were 0.20 eV (10.8%) off. As a test of the frozen core, HSE06's shifts between gas molecules were set against all-electron ΔSCF in PySCF: Si 2p was, on average over 5 shifts, 0.26 eV (12%) too large. Each value is one atom's, in one small model, and atoms of one bonding differ by a few tenths of an eV in a glass. The core is frozen but for the hole."}, {"for": ["50%: a dangling bond on Si, backed by one Ge, one O and one Si (built at H114), at interface 4: Si4, 0.0 Å from the defect's centre, with bonds to one Ge, one O and one Si"], "about": "XPS binding energies by ΔSCF in VASP 6.6.1, with plane waves to 420 eV and PAW potentials, in the screened hybrid HSE06, the meta-GGA r²SCAN and the GGA PBEsol, each self-consistent. A binding energy is the total energy with one core electron taken from one atom, less the ground state's, with the atoms held. The valence electrons relax about the hole. The hole is spherical and has no spin, and the other core electrons are frozen, so there are no multiplets, spin–orbit splittings, satellites or widths. The structures were relaxed beforehand in our DFT code's HSE06. The runs have the one k-point (¼, ¼, ¼). The electron leaves the cell, and the hole's periodic images are removed by this study's own solution of Komsa and Pasquarello's model, with the layers' calculated optical permittivities. That leaves a lone hole at its nearest interface, with the thick layer on each side going on for ever, and with any layer of under 8.5 Å between them as it is. No layer has free carriers. The defect has the lowest form that a search found near its site, from starts that were built by rule or proposed by learned potentials. It's named as it was built, and its bonds show what it became. Only a few of the added and near atoms have a hole. Most near ones were picked for a bond to an added atom or for the largest change of their potential in our DFT code, so they aren't typical. Each charge has the spin that a search for lower electronic states found in our DFT code, and keeps it with the hole. Of the charges that stayed at the defect, those given are up to three that HSE06 has lowest as the Fermi level crosses the gap of Si₀.₅Ge₀.₅, with the one at its top, and the neutral one of a bare O vacancy. None under −4 was tried, and those over +4 only for some impurities and added protons. The defect's own images are removed by that model too, with static permittivities, and its cell is lined up with the clean stack at the far atoms. Each binding energy is calculated as a difference from the same line in a gas, and put on an absolute scale by the measured Si 2p at 107.3 eV in SiH₄ (as given in Ozaki, arXiv:1607.05544, 2016). A shift uses no measured value. The valence edge of Si₀.₅Ge₀.₅ is its bulk's, at the layer's middle in the clean stack, in each functional's own bands, and a crystal's includes spin–orbit coupling. Its distance from this cell's last filled level is our DFT code's, with r²SCAN's for PBEsol. A measurement from the Fermi level is higher by that level's height over the edge. Against measurements, this study's HSE06 values (r²SCAN's at metals) were off on average by 0.32 eV (28.4%) in 55 shifts of atoms at interfaces or defects (with the right sign in 50 of the 51 of 0.3 eV or more), 0.33 eV (12.1%) in 16 shifts between layers (with the right sign in 16 of the 16 of 0.3 eV or more) and 0.42 eV (42% of a typical shift of 1 eV) in 38 lines counted from another element's or from a metal's Fermi level. Our marks are 25% with nine right signs in ten for each of the first two groups, and 0.5 eV for the third. By those, the first misses. Without GeO₂'s values, whose miss led us to change Ge's PAW file, the first group was 0.29 eV (26.6%) off, and the first misses. 49 more measured values have no calculated one. A measured peak's assignment to a bonding is itself often inferred, and some were measured on another shell, as Ga's and Ge's 3d. Of the shifts in the first two groups, Si's 36 were 0.20 eV (10.8%) off. As a test of the frozen core, HSE06's shifts between gas molecules were set against all-electron ΔSCF in PySCF: Si 2p was, on average over 5 shifts, 0.26 eV (12%) too large. Each value is one atom's, in one small model, and atoms of one bonding differ by a few tenths of an eV in a glass. The core is frozen but for the hole."}], "members": [{"member": "0%: a dangling bond on Si, backed by two Si and one O (built at H114), 0.1 Å into the Si from interface 4: Si4, 0.0 Å from the defect's centre, with bonds to two Si and one O", "HSE06": -1.63, "r²SCAN": -1.61, "PBEsol": -1.37}, {"member": "25%: a dangling bond on Si, backed by two Ge and one O (built at H114), at interface 4: Si4, 0.0 Å from the defect's centre, with bonds to two Ge and one O", "HSE06": -1.48, "r²SCAN": -1.46, "PBEsol": -1.25}, {"member": "50%: a dangling bond on Si, backed by one Ge, one O and one Si (built at H114), at interface 4: Si4, 0.0 Å from the defect's centre, with bonds to one Ge, one O and one Si", "HSE06": -1.5, "r²SCAN": -1.48, "PBEsol": -1.26}], "agreement": {"margin": 0.1, "all methods": {"on_each_member's_sign": {"agree": 3, "disagree": 0}, "on_each_pair's_order": {"agree": 2, "disagree": 0, "too_close_to_tell": 1}}, "r²SCAN against HSE06": {"on_each_member's_sign": {"agree": 3, "disagree": 0}, "on_each_pair's_order": {"agree": 2, "disagree": 0, "too_close_to_tell": 1}, "mean_difference": 0.02, "mean_absolute_difference_as_percent_of_the_mean_size": 1.3, "mean_absolute_difference_in_changes_between_members_as_percent_of_their_mean_size": null}, "PBEsol against HSE06": {"on_each_member's_sign": {"agree": 3, "disagree": 0}, "on_each_pair's_order": {"agree": 2, "disagree": 0, "too_close_to_tell": 1}, "mean_difference": 0.243, "mean_absolute_difference_as_percent_of_the_mean_size": 15.8, "mean_absolute_difference_in_changes_between_members_as_percent_of_their_mean_size": null}}}, {"quantity": "the change that the defect makes in an atom's O 1s binding energy, in eV, with the defect in charge 0", "methods_and_checks": [{"for": ["0%: a dangling bond on Si, backed by two Si and one O (built at H114), 0.5 Å into the Si from interface 4: O110, 1.6 Å from the defect's centre, with bonds to two Si"], "about": "XPS binding energies by ΔSCF in VASP 6.6.1, with plane waves to 420 eV and PAW potentials, in the screened hybrid HSE06, the meta-GGA r²SCAN and the GGA PBEsol, each self-consistent. A binding energy is the total energy with one core electron taken from one atom, less the ground state's, with the atoms held. The valence electrons relax about the hole. The hole is spherical and has no spin, and the other core electrons are frozen, so there are no multiplets, spin–orbit splittings, satellites or widths. The structures were relaxed beforehand in our DFT code's HSE06. The runs have the one k-point (¼, ¼, ¼). The electron leaves the cell, and the hole's periodic images are removed by this study's own solution of Komsa and Pasquarello's model, with the layers' calculated optical permittivities. That leaves a lone hole at its nearest interface, with the thick layer on each side going on for ever, and with any layer of under 8.5 Å between them as it is. No layer has free carriers. The defect has the lowest form that a search found near its site, from starts that were built by rule or proposed by learned potentials. It's named as it was built, and its bonds show what it became. Only a few of the added and near atoms have a hole. Most near ones were picked for a bond to an added atom or for the largest change of their potential in our DFT code, so they aren't typical. Each charge has the spin that a search for lower electronic states found in our DFT code, and keeps it with the hole. Of the charges that stayed at the defect, those given are up to three that HSE06 has lowest as the Fermi level crosses the gap of Si, with the one at its top, and the neutral one of a bare O vacancy. None under −4 was tried, and those over +4 only for some impurities and added protons. The defect's own images are removed by that model too, with static permittivities, and its cell is lined up with the clean stack at the far atoms. Each binding energy is calculated as a difference from the same line in a gas, and put on an absolute scale by the measured O 1s at 539.9 eV in H₂O (as given in Huang, J. Chem. Theory Comput., 20, 7990, 2024). A shift uses no measured value. The valence edge of Si is its bulk's, at the layer's middle in the clean stack, in each functional's own bands, and a crystal's includes spin–orbit coupling. Its distance from this cell's last filled level is our DFT code's, with r²SCAN's for PBEsol. A measurement from the Fermi level is higher by that level's height over the edge. Against measurements, this study's HSE06 values (r²SCAN's at metals) were off on average by 0.32 eV (28.4%) in 55 shifts of atoms at interfaces or defects (with the right sign in 50 of the 51 of 0.3 eV or more), 0.33 eV (12.1%) in 16 shifts between layers (with the right sign in 16 of the 16 of 0.3 eV or more) and 0.42 eV (42% of a typical shift of 1 eV) in 38 lines counted from another element's or from a metal's Fermi level. Our marks are 25% with nine right signs in ten for each of the first two groups, and 0.5 eV for the third. By those, the first misses. Without GeO₂'s values, whose miss led us to change Ge's PAW file, the first group was 0.29 eV (26.6%) off, and the first misses. 49 more measured values have no calculated one. A measured peak's assignment to a bonding is itself often inferred, and some were measured on another shell, as Ga's and Ge's 3d. Of the shifts in the first two groups, O's 12 were 0.50 eV (32.1%) off. As a test of the frozen core, HSE06's shifts between gas molecules were set against all-electron ΔSCF in PySCF: O 1s was, on average over 15 shifts, 0.02 eV (1%) off. Each value is one atom's, in one small model, and atoms of one bonding differ by a few tenths of an eV in a glass. The core is frozen but for the hole."}, {"for": ["25%: a dangling bond on Si, backed by two Ge and one O (built at H114), 0.4 Å into the Si₀.₇₅Ge₀.₂₅ from interface 4: O110, 1.6 Å from the defect's centre, with bonds to two Si"], "about": "XPS binding energies by ΔSCF in VASP 6.6.1, with plane waves to 420 eV and PAW potentials, in the screened hybrid HSE06, the meta-GGA r²SCAN and the GGA PBEsol, each self-consistent. A binding energy is the total energy with one core electron taken from one atom, less the ground state's, with the atoms held. The valence electrons relax about the hole. The hole is spherical and has no spin, and the other core electrons are frozen, so there are no multiplets, spin–orbit splittings, satellites or widths. The structures were relaxed beforehand in our DFT code's HSE06. The runs have the one k-point (¼, ¼, ¼). The electron leaves the cell, and the hole's periodic images are removed by this study's own solution of Komsa and Pasquarello's model, with the layers' calculated optical permittivities. That leaves a lone hole at its nearest interface, with the thick layer on each side going on for ever, and with any layer of under 8.5 Å between them as it is. No layer has free carriers. The defect has the lowest form that a search found near its site, from starts that were built by rule or proposed by learned potentials. It's named as it was built, and its bonds show what it became. Only a few of the added and near atoms have a hole. Most near ones were picked for a bond to an added atom or for the largest change of their potential in our DFT code, so they aren't typical. Each charge has the spin that a search for lower electronic states found in our DFT code, and keeps it with the hole. Of the charges that stayed at the defect, those given are up to three that HSE06 has lowest as the Fermi level crosses the gap of Si₀.₇₅Ge₀.₂₅, with the one at its top, and the neutral one of a bare O vacancy. None under −4 was tried, and those over +4 only for some impurities and added protons. The defect's own images are removed by that model too, with static permittivities, and its cell is lined up with the clean stack at the far atoms. Each binding energy is calculated as a difference from the same line in a gas, and put on an absolute scale by the measured O 1s at 539.9 eV in H₂O (as given in Huang, J. Chem. Theory Comput., 20, 7990, 2024). A shift uses no measured value. The valence edge of Si₀.₇₅Ge₀.₂₅ is its bulk's, at the layer's middle in the clean stack, in each functional's own bands, and a crystal's includes spin–orbit coupling. Its distance from this cell's last filled level is our DFT code's, with r²SCAN's for PBEsol. A measurement from the Fermi level is higher by that level's height over the edge. Against measurements, this study's HSE06 values (r²SCAN's at metals) were off on average by 0.32 eV (28.4%) in 55 shifts of atoms at interfaces or defects (with the right sign in 50 of the 51 of 0.3 eV or more), 0.33 eV (12.1%) in 16 shifts between layers (with the right sign in 16 of the 16 of 0.3 eV or more) and 0.42 eV (42% of a typical shift of 1 eV) in 38 lines counted from another element's or from a metal's Fermi level. Our marks are 25% with nine right signs in ten for each of the first two groups, and 0.5 eV for the third. By those, the first misses. Without GeO₂'s values, whose miss led us to change Ge's PAW file, the first group was 0.29 eV (26.6%) off, and the first misses. 49 more measured values have no calculated one. A measured peak's assignment to a bonding is itself often inferred, and some were measured on another shell, as Ga's and Ge's 3d. Of the shifts in the first two groups, O's 12 were 0.50 eV (32.1%) off. As a test of the frozen core, HSE06's shifts between gas molecules were set against all-electron ΔSCF in PySCF: O 1s was, on average over 15 shifts, 0.02 eV (1%) off. Each value is one atom's, in one small model, and atoms of one bonding differ by a few tenths of an eV in a glass. The core is frozen but for the hole."}, {"for": ["50%: a dangling bond on Si, backed by one Ge, one O and one Si (built at H114), 0.4 Å into the Si₀.₅Ge₀.₅ from interface 4: O110, 1.6 Å from the defect's centre, with bonds to two Si"], "about": "XPS binding energies by ΔSCF in VASP 6.6.1, with plane waves to 420 eV and PAW potentials, in the screened hybrid HSE06, the meta-GGA r²SCAN and the GGA PBEsol, each self-consistent. A binding energy is the total energy with one core electron taken from one atom, less the ground state's, with the atoms held. The valence electrons relax about the hole. The hole is spherical and has no spin, and the other core electrons are frozen, so there are no multiplets, spin–orbit splittings, satellites or widths. The structures were relaxed beforehand in our DFT code's HSE06. The runs have the one k-point (¼, ¼, ¼). The electron leaves the cell, and the hole's periodic images are removed by this study's own solution of Komsa and Pasquarello's model, with the layers' calculated optical permittivities. That leaves a lone hole at its nearest interface, with the thick layer on each side going on for ever, and with any layer of under 8.5 Å between them as it is. No layer has free carriers. The defect has the lowest form that a search found near its site, from starts that were built by rule or proposed by learned potentials. It's named as it was built, and its bonds show what it became. Only a few of the added and near atoms have a hole. Most near ones were picked for a bond to an added atom or for the largest change of their potential in our DFT code, so they aren't typical. Each charge has the spin that a search for lower electronic states found in our DFT code, and keeps it with the hole. Of the charges that stayed at the defect, those given are up to three that HSE06 has lowest as the Fermi level crosses the gap of Si₀.₅Ge₀.₅, with the one at its top, and the neutral one of a bare O vacancy. None under −4 was tried, and those over +4 only for some impurities and added protons. The defect's own images are removed by that model too, with static permittivities, and its cell is lined up with the clean stack at the far atoms. Each binding energy is calculated as a difference from the same line in a gas, and put on an absolute scale by the measured O 1s at 539.9 eV in H₂O (as given in Huang, J. Chem. Theory Comput., 20, 7990, 2024). A shift uses no measured value. The valence edge of Si₀.₅Ge₀.₅ is its bulk's, at the layer's middle in the clean stack, in each functional's own bands, and a crystal's includes spin–orbit coupling. Its distance from this cell's last filled level is our DFT code's, with r²SCAN's for PBEsol. A measurement from the Fermi level is higher by that level's height over the edge. Against measurements, this study's HSE06 values (r²SCAN's at metals) were off on average by 0.32 eV (28.4%) in 55 shifts of atoms at interfaces or defects (with the right sign in 50 of the 51 of 0.3 eV or more), 0.33 eV (12.1%) in 16 shifts between layers (with the right sign in 16 of the 16 of 0.3 eV or more) and 0.42 eV (42% of a typical shift of 1 eV) in 38 lines counted from another element's or from a metal's Fermi level. Our marks are 25% with nine right signs in ten for each of the first two groups, and 0.5 eV for the third. By those, the first misses. Without GeO₂'s values, whose miss led us to change Ge's PAW file, the first group was 0.29 eV (26.6%) off, and the first misses. 49 more measured values have no calculated one. A measured peak's assignment to a bonding is itself often inferred, and some were measured on another shell, as Ga's and Ge's 3d. Of the shifts in the first two groups, O's 12 were 0.50 eV (32.1%) off. As a test of the frozen core, HSE06's shifts between gas molecules were set against all-electron ΔSCF in PySCF: O 1s was, on average over 15 shifts, 0.02 eV (1%) off. Each value is one atom's, in one small model, and atoms of one bonding differ by a few tenths of an eV in a glass. The core is frozen but for the hole."}], "members": [{"member": "0%: a dangling bond on Si, backed by two Si and one O (built at H114), 0.5 Å into the Si from interface 4: O110, 1.6 Å from the defect's centre, with bonds to two Si", "HSE06": -0.08, "r²SCAN": -0.09}, {"member": "25%: a dangling bond on Si, backed by two Ge and one O (built at H114), 0.4 Å into the Si₀.₇₅Ge₀.₂₅ from interface 4: O110, 1.6 Å from the defect's centre, with bonds to two Si", "HSE06": -0.11, "r²SCAN": -0.11}, {"member": "50%: a dangling bond on Si, backed by one Ge, one O and one Si (built at H114), 0.4 Å into the Si₀.₅Ge₀.₅ from interface 4: O110, 1.6 Å from the defect's centre, with bonds to two Si", "HSE06": -0.12, "r²SCAN": -0.13}], "agreement": {"margin": 0.1, "r²SCAN against HSE06": {"on_each_member's_sign": {"agree": 2, "disagree": 0, "too_close_to_tell": 1}, "on_each_pair's_order": {"agree": 0, "disagree": 0, "too_close_to_tell": 3}, "mean_difference": -0.00667, "mean_absolute_difference_as_percent_of_the_mean_size": 6.5, "mean_absolute_difference_in_changes_between_members_as_percent_of_their_mean_size": null}}}]}